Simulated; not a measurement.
{"material": "rock-salt ZnO with 4 Be for Zn in 16 formula units, with its cations in a quasi-random order, stress-free", "wanted": "its permittivity, soft modes and gap, as a capacitor's dielectric", "series": ["rock-salt MO with 4 Be for M in 16 formula units, with its cations in a quasi-random order, stress-free: M changes", "rock-salt ZnO with n times 1 Be for Zn, with its cations in a quasi-random order, stress-free: the share changes"], "method": "Plane-wave PAW DFT in VASP 6.6.1 (a patched build, r10 and r13), at 0 K and without spin, in a neutral periodic cell, Zn₁₂Be₄O₁₆. It has a cutoff of 600 eV, mostly the GW potentials, a correction for Pulay stress, and 16 k-points, moved a quarter of a step off Γ. Its cations' order is the one in that cell whose pair correlations are nearest to a random alloy's. The learned potential PET-MAD searched for distortions from 200 shaken starts, and PBEsol relaxed its lowest minimum. As each Be can leave its site in many ways, the stress-free cell at first had three searches, of which a later one replaced the first only if PBEsol put it 3 meV per formula unit lower. As the cell repeats, its added Be atoms form endless rows of sites under 4 Å apart. Each functional relaxed the atoms and the lattice itself, and went on downhill wherever a vibration at Γ was unstable, alone or with a strain, whose stiffness was taken from the learned potential. So only distortions with this cell's period were tried. PBEsol then relaxed the cell again from the lowest minimum of at least eight more searches, each four times as long as the first and from another seed. The other functionals relaxed PBEsol's lowest too, and each kept its own lowest. PBEsol had put another form of the rock-salt cell, with 1.3% less volume, within 3 meV per formula unit of its own, so r²SCAN+rVV10 and the LDA then relaxed it too. Since the functionals then had different forms of the rock-salt cell, r²SCAN+rVV10, PBEsol and the LDA each relaxed another functional's form too. That gave no minimum of this phase over 0.5 meV per formula unit below the one that each functional already had, which may be such a form itself. Each functional's values are for the lowest minimum of this phase that it reached, to within 0.5 meV per formula unit, and any force constants that it takes from PBEsol are for PBEsol's own relaxation of that form or of its start. Lower forms may remain. Force constants are by central differences: along all 93 directions in PBEsol, and along the soft and polar ones (26 in r²SCAN+rVV10 and 15 in the LDA) in the others, with PBEsol's between the rest. Optical permittivities and Born charges are by perturbation theory, which VASP doesn't have for meta-GGAs. So each permittivity that is labelled r²SCAN+rVV10 has that functional's structure and forces, but PBEsol's optical part and Born charges on that structure. For fields of 1 MV/cm, the atoms are relaxed at fixed strain under the field's forces on their zero-field Born charges, with the symmetry that the field leaves. Gaps are on a finer mesh through Γ. A hybrid's is for the r²SCAN+rVV10 structure, as PBEsol's gap there plus the hybrid's change from it on a coarse mesh. The dielectric-dependent hybrid is PBE0 with its share of exact exchange set to 1 over PBEsol's mean optical permittivity there. In r²SCAN+rVV10 the force on an atom of Zn has a numerical ripple as it crosses the real-space grid. That was measured by sliding the whole crystal rigidly, at one k-point, and taken off the force constants, though some of it remains in the structure and in the values in a field. ", "definitions": "Permittivities are relative and at fixed strain, for one domain with classical ions at 0 K, and have no part from moving walls, hopping defects or carriers. a, b and c are the conventional axes of the ideal rock-salt structure, as this cell deforms them. Where it shears them, values along a, b and c are along the three perpendicular directions that lie nearest to them. A mean is a third of the trace. A numerical range is for every force constant being 0.1 eV/Å² stiffer or softer, and a permittivity is given as over a value where a direction that carries a dipole is too flat to resolve. The permittivity between two fields is the change in electric displacement over the change in field, each applied to the relaxed cell. An axis's soft mode is the lowest transverse vibration that gives at least a tenth of the ions' permittivity along it, or else the one that gives most. Where several give about a tenth, a slight change in the forces can change which that is. A negative frequency is an imaginary one. A polar distortion is one that allows a polarisation which the ions on their ideal sites wouldn't, and may be only a dopant's off-centring. Shifts are from the nearest ideal sites, less the anions' mean shift. Their polarisation has no part from the electrons, and includes that of the atoms that move around a dopant or vacancy, which isn't ferroelectricity. Space groups hold within 0.012 Å, and coordinations are Hoppe's effective ones. A cell's framework is the bonds of the cations on Zn's sites, up to 1.3 times each one's mean length. The cell counts as its phase while it keeps most of the ideal framework's bonds, gains few others, and keeps roughly its shape, so it may be tilted, distorted, or rebuilt around a dopant.", "known_errors": ["Against measurements, where the first method is judged by marks that were set beforehand. In these checks alone, a cell with any polar distortion counts as having a 1/ε of 0, since none of the measured crystals is ferroelectric.", "1/ε of rock-salt oxides at room temperature, in r²SCAN+rVV10, PBEsol and the LDA: 4 values are off by a mean 20%, 32% and 29%, or with signs −18%, −32% and −27% (mark 20%). That passes.", "1/ε between undoped oxides or their axes, in r²SCAN+rVV10, PBEsol and the LDA: 20 changes are off by 23%, 24% and 26% of their mean size (mark 50%); the sign is right in 20, 20 and 20 of 20 (mark 80%). That passes. Scored again afterwards, with each polar cell's own permittivity: 20 changes are off by 24%, 26% and 26% of their mean size; the sign is right in 20, 19 and 20 of 20.", "1/ε with doping or alloying, in rutile, perovskites and MgO, where Al in rutile has only a sign, in r²SCAN+rVV10, PBEsol and the LDA: 7 changes are off by 132%, 122% and 136% of their mean size (mark 50%); the sign is right in 8, 5 and 7 of 10 (mark 80%). That misses. Scored again afterwards, with each polar cell's own permittivity: 7 changes are off by 62%, 72% and 63% of their mean size; the sign is right in 8, 6 and 7 of 10.", "The permittivity in a field has no check against measurements for such oxides.", "Undoped oxides' soft modes at room temperature, in r²SCAN+rVV10, PBEsol and the LDA: 11 values are off by a mean 17%, 27% and 15%, or with signs −14%, −27% and −9% (mark 15%). That misses.", "Undoped oxides' lattice constants at room temperature, in r²SCAN+rVV10, PBEsol and the LDA: 12 values are off by a mean 0.2%, 0.3% and 1.2%, or with signs −0.2%, −0.3% and −1.2% (mark 0.5%). That passes.", "Undoped oxides' optical permittivity, which for the first method is PBEsol's on its structure, in r²SCAN+rVV10, PBEsol and the LDA: 7 values are off by a mean 15%, 16% and 15%, or with signs 15%, 16% and 15% (mark 10%). That misses.", "Undoped oxides' gaps, mostly optical ones, in HSE06, the dielectric-dependent hybrid, r²SCAN+rVV10, PBEsol and the LDA: 18 values are off by a mean 8%, 6%, 29%, 42% and 40%, or with signs −2.6%, 3.0%, −29%, −42% and −40% (mark 10%); 11 changes are off by 38%, 20%, 38%, 48% and 43% of their mean size (mark 50%); the sign is right in 10, 11, 10, 9 and 10 of 11 (mark 80%). That passes.", "A finer k-mesh moved a soft mode's force constant by up to 0.1 eV/Å² in rutile, anatase and SrTiO₃, which is about 3% of a permittivity of 100, and 30% of one of 1,000. Equivalent axes can differ by as much. Four cases were repeated whole on finer meshes, which moved their gaps by under 1%.", "In the first 63 repeats in Quantum ESPRESSO, with other potentials, PBEsol's 1/ε differed by a median 3%. Soft crystals differed more: KTaO₃'s permittivity was about 330 here and 2,500 there, and BaO's 109 and 75.", "A doped cell is one arrangement, and not an average over them. So the arrangement, and the cell's shape, can decide the sign of a change, and of a trend with the share.", "The learned potential slightly favours polar forms. Of the first 135 cells that were searched again from another seed, two ended lower, by 1 and 4 meV per formula unit. "], "doubts": ["Some of these results are doubtful; see the notes after them."], "static_permittivity_along_a_b_c": {"r²SCAN+rVV10": [17.3, 17.8, 25.5], "PBEsol": [15.9, 15.3, 19.8], "LDA": [15.5, 14.4, 19.5]}, "mean_static_permittivity": {"r²SCAN+rVV10": 20.2, "PBEsol": 17.0, "LDA": 16.4}, "principal_static_permittivities": {"r²SCAN+rVV10": [15.9, 18.7, 26.0], "PBEsol": [14.8, 15.5, 20.7], "LDA": [14.1, 14.9, 20.3]}, "optical_permittivity_along_a_b_c": {"PBEsol on the r²SCAN+rVV10 structure": [4.63, 4.58, 4.57], "PBEsol": [4.57, 4.53, 4.52], "LDA": [4.48, 4.44, 4.42]}, "along each form's most polarisable axis (c in r²SCAN+rVV10; c in PBEsol and the LDA, by PBEsol's values)": {"static_permittivity's_numerical_range": {"r²SCAN+rVV10": [24.1, 27.1], "PBEsol": [18.9, 21.0], "LDA": [18.6, 20.6]}, "permittivity_between_fields_of_±1_MV_per_cm": {"r²SCAN+rVV10": 25.5, "PBEsol": 19.7, "LDA": 19.4}, "polarisation_gained_in_each_field_uC_per_cm2": {"r²SCAN+rVV10": [2.26, 2.09], "PBEsol": [1.66, 1.66], "LDA": [1.65, 1.61]}, "energy_stored_in_each_field_J_per_cm3": {"r²SCAN+rVV10": [1.17, 0.97], "PBEsol": [0.83, 0.82], "LDA": [0.83, 0.8]}}, "soft_mode_along_a_b_c_per_cm": {"r²SCAN+rVV10": [53, 53, 70], "PBEsol": [54, 66, 54], "LDA": [58, 74, 58]}, "its_share_of_the_ions'_permittivity": {"r²SCAN+rVV10": [0.13, 0.12, 0.2], "PBEsol": [0.17, 0.31, 0.15], "LDA": [0.18, 0.25, 0.18]}, "the_cell's_lowest_and_highest_optical_vibration_per_cm": {"PBEsol": [54, 962]}, "gap_eV": {"r²SCAN+rVV10": 1.83, "PBEsol": 1.14, "LDA": 1.27, "HSE06": 3.03, "dielectric-dependent hybrid": 3.45}, "dielectric-dependent_hybrid's_share_of_exact_exchange": 0.218, "space_group": {"r²SCAN+rVV10": "P1, whose arrangement is itself polar", "PBEsol": "P1, whose arrangement is itself polar", "LDA": "P1, whose arrangement is itself polar"}, "a_b_c_A": {"r²SCAN+rVV10": [4.164, 4.137, 4.57], "PBEsol": [4.076, 4.225, 4.744], "LDA": [4.029, 4.165, 4.679]}, "angles_deg": {"r²SCAN+rVV10": [90.9, 91.0, 88.5], "PBEsol": [91.3, 90.8, 89.5], "LDA": [91.3, 90.9, 89.6]}, "volume_per_formula_unit_A3": {"r²SCAN+rVV10": 19.67, "PBEsol": 20.42, "LDA": 19.62}, "mean_polar_shift_of_Zn_along_a_b_c_A": {"r²SCAN+rVV10": [-0.079, -0.067, 0.212], "PBEsol": [0.009, -0.069, 0.311], "LDA": [0.012, -0.071, 0.304]}, "polarisation_of_the_ions'_shifts_by_formal_charges_uC_per_cm2": {"r²SCAN+rVV10": 21.3, "PBEsol": 34.8, "LDA": 35.5}, "what_explains_them_in_r²SCAN+rVV10": {"by_element": {"Be": {"mean_bond_A": 1.607, "shortest_bond_A": 1.533, "coordination": 3.4, "largest_shift_A": 1.14, "mean_PBEsol_born_charge_along_a_b_c_e": [1.87, 1.83, 1.86]}, "Zn": {"mean_bond_A": 2.067, "shortest_bond_A": 1.907, "coordination": 4.9, "largest_shift_A": 0.52, "mean_PBEsol_born_charge_along_a_b_c_e": [2.27, 2.21, 2.24]}, "O": {"largest_shift_A": 0.84, "mean_PBEsol_born_charge_along_a_b_c_e": [-2.17, -2.12, -2.14]}}, "framework's_bonds": {"ideal": 96, "lost": 16, "new": 0}, "valence_edge": {"over_the_mean_potential_at_the_oxygen_cores_eV": 122.95, "elements'_shares": {"O": 0.7, "Zn": 0.29}}, "conduction_edge": {"over_the_mean_potential_at_the_oxygen_cores_eV": 124.78, "elements'_shares": {"Zn": 0.55, "O": 0.42}}}, "changes": {"from": "rock-salt ZnO, stress-free", "1000 over the mean static permittivity": {"r²SCAN+rVV10": 4.3, "PBEsol": 20.5, "LDA": 19.2, "methods_agree_on_the_sign": "yes"}, "the permittivity between fields of ±1 MV/cm along the most polarisable axis": {"r²SCAN+rVV10": 3.5, "PBEsol": -6.4, "LDA": -4.7, "methods_agree_on_the_sign": "no"}, "the gap, in eV": {"r²SCAN+rVV10": 0.27, "PBEsol": 0.28, "LDA": 0.16, "HSE06": 0.25, "dielectric-dependent hybrid": 0.6, "methods_agree_on_the_sign": "yes"}}, "r²SCAN+rVV10_structure": {"cell_A": [[4.182, 4.157, 4.497], [4.257, 4.226, -4.642], [-4.071, 4.116, -4.566]], "fractional_positions": {"Be": "0.2435 0.8574 0.7463; 0.9492 0.1412 0.9649; 0.9911 0.8500 0.8245; 0.8549 0.5797 0.7303", "Zn": "0.9978 0.2146 0.2991; 0.2946 0.2019 0.9984; 0.0372 0.4503 0.5206; 0.5193 0.2264 0.7497; 0.2455 0.4781 0.2134; 0.2689 0.7065 0.4733; 0.4542 0.9943 0.4704; 0.7788 0.9556 0.2905; 0.7264 0.2670 0.4936; 0.4879 0.7417 0.2345; 0.5300 0.4627 0.9930; 0.7480 0.7529 0.0167", "O": "0.9898 0.9807 0.5609; 0.9626 0.3489 0.7741; 0.9424 0.6406 0.9151; 0.5222 0.9802 0.0012; 0.2065 0.0026 0.1986; 0.4742 0.4870 0.4627; 0.9861 0.7250 0.2920; 0.3038 0.4427 0.7608; 0.2421 0.2445 0.4690; 0.4930 0.2338 0.2527; 0.8315 0.0443 0.8147; 0.4367 0.7718 0.7181; 0.2587 0.7432 0.9788; 0.7534 0.4793 0.2528; 0.7842 0.2223 0.0459; 0.6853 0.7729 0.4835"}}, "notes_on_the_results": {"doubts": ["The rock-salt cell ends in another form in r²SCAN+rVV10 than in PBEsol and the LDA, so their values are for different structures, in which some distances differ by about 1.1 Å or more, even at one volume.", "From one start PBEsol relaxed the rock-salt cell into another structure, 291 meV per formula unit lower.", "From some starts the learned potential relaxed the rock-salt cell into another structure, which it put about 305 meV per formula unit lower, so that cell is probably only metastable.", "The rock-salt cell is at the edge of what counts as that phase, since in PBEsol and the LDA its bonds or its shape have changed by more than the search itself allowed.", "The rock-salt cell is far from the ideal phase, since in r²SCAN+rVV10, PBEsol and the LDA no element of its cations has a mean coordination of over 4.9.", "The functionals end in different forms of the rock-salt cell, whose framework's bonds number 80 in r²SCAN+rVV10, 73 in PBEsol and 73 in the LDA."]}, "run_times": ["a search with the learned potential PET-MAD, 5 runs (8 to 32 atoms): 34 to 249 s each on 16 vCPUs (AMD EPYC).", "a search with the learned potential PET-MAD, 25 runs (32 atoms): 126 to 403 s each on 32 vCPUs (AMD EPYC, Intel Xeon).", "PBEsol relaxation in VASP, 28 runs (32 atoms): 46 to 1,281 s each on 32 vCPUs (AMD EPYC, Intel Xeon).", "PBEsol forces on displaced atoms in VASP, 42 runs (32 atoms): 632 to 1,588 s each on 32 vCPUs (AMD EPYC, Intel Xeon).", "r²SCAN+rVV10 relaxation in VASP, 23 runs (32 atoms): 393 to 2,155 s each on 32 vCPUs (AMD EPYC, Intel Xeon).", "PBEsol permittivity and Born charges by perturbation theory in VASP, 6 runs (32 atoms): 606 to 882 s each on 32 vCPUs (AMD EPYC, Intel Xeon).", "r²SCAN+rVV10 forces on displaced atoms in VASP, 52 runs (32 atoms): 420 to 4,159 s each on 32 vCPUs (AMD EPYC, Intel Xeon).", "r²SCAN+rVV10 forces on a crystal that slides across the grid in VASP, 85 runs (32 atoms): 835 to 2,524 s each on 16 vCPUs (AMD EPYC, Intel Xeon).", "LDA relaxation in VASP, 6 runs (32 atoms): 65 to 1,226 s each on 32 vCPUs (AMD EPYC, Intel Xeon).", "LDA forces on displaced atoms in VASP, 10 runs (32 atoms): 160 to 1,107 s each on 32 vCPUs (AMD EPYC, Intel Xeon).", "r²SCAN+rVV10 relaxation under constant forces in VASP, 8 runs (32 atoms): 678 to 2,037 s each on 32 vCPUs (AMD EPYC, Intel Xeon).", "PBEsol relaxation under constant forces in VASP, 4 runs (32 atoms): 247 to 470 s each on 32 vCPUs (AMD EPYC, Intel Xeon).", "LDA permittivity and Born charges by perturbation theory in VASP, 2 runs (32 atoms): 677 s each on 32 vCPUs (AMD EPYC).", "LDA relaxation under constant forces in VASP, 4 runs (32 atoms): 255 to 336 s each on 32 vCPUs (AMD EPYC).", "r²SCAN+rVV10 levels on a fine mesh in VASP (32 atoms): 252 s on 32 vCPUs (Intel Xeon).", "PBEsol levels on a fine mesh in VASP, 4 runs (32 atoms): 193 to 310 s each on 32 vCPUs (AMD EPYC, Intel Xeon).", "LDA levels on a fine mesh in VASP (32 atoms): 208 s on 32 vCPUs (AMD EPYC).", "HSE06 single point in VASP, 5 runs (8 to 32 atoms): 30 to 1,282 s each on 32 vCPUs (AMD EPYC, Intel Xeon).", "dielectric-dependent hybrid single point in VASP (32 atoms): 1,005 s on 32 vCPUs (AMD EPYC).", "a relaxation with the learned potential PET-MAD (32 atoms): 169 s on 8 vCPUs (Intel Xeon).", "PBEsol relaxation in VASP, 4 runs (8 atoms): 9 to 22 s each on 16 vCPUs (AMD EPYC).", "r²SCAN+rVV10 relaxation in VASP, 2 runs (8 atoms): 57 to 81 s each on 16 vCPUs (Intel Xeon).", "LDA relaxation in VASP, 2 runs (8 atoms): 5 to 22 s each on 16 vCPUs (AMD EPYC, Intel Xeon).", "PBEsol levels on a fine mesh in VASP, 2 runs (8 atoms): 25 to 85 s each on 16 vCPUs (AMD EPYC)."]}